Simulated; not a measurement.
{"formula": "RbTmO2", "space_group": "R-3m", "property": "self-trapping of a carrier as a small polaron", "of": {"carrier": "electron"}, "method": {"name": "r²SCAN supercell at one k-point, searched from several distortions in PBEsol, with the carrier's self-interaction avoided by taking its energy from an orbital of the distorted, neutral cell and its forces from a run with a twentieth of it", "program": "VASP 6.6.1, with our DFT code for the permittivities", "known_error": "In 34 cases in oxides and halides, of which only three were free holes, it agreed with measurement on whether a carrier traps itself."}, "notes": ["A starting distortion around a single atom was calculated for Rb and Tm, and for no other element. The 4f shell of Tm is frozen, so the electron can't go into it here. If it does in the real crystal, it is trapped more deeply.", "The remaining notes are on the crystal's structure and ground state.", "Tm is calculated as trivalent, with its 4f electrons held in the core, so their moment and levels are left out. Its PAW file is pslibrary's, regenerated with an added f projector that was set by agreement with VASP.", "Tm's empty 4f level may really lie below the conduction band, and narrow the gap.", "The gap in r²SCAN is usually too narrow, unless a real 4f level lies inside it."], "caution": "Some of these results are doubtful; see the notes after them.", "structure": {"cell": {"a": 3.413, "c": 19.455}, "sites": [["Rb", "3a", 0, 0, 0], ["Tm", "3b", 0, 0, 0.5], ["O", "6c", 0, 0, 0.2244]], "relaxed_in": "r²SCAN", "starting_structure": "a measured one from the Crystallography Open Database"}, "values": {"trapping_energy_eV": 0.0}, "ground_state": {"method": "r²SCAN", "program": "our DFT code", "energy_above_hull_meV_per_atom": 0, "magnetic_order_without_4f_moments": "none"}, "notes_on_the_results": {"notes": ["The supercell has 48 atoms, and its images lie 9.6 Å apart. In that cell, at one mean-value k-point, away from Γ, VASP relaxed three starting distortions with PBEsol, in which none bound the electron, and then the likeliest of them with r²SCAN. In r²SCAN, at that k-point, the undistorted cell's lowest empty orbital is 66% on Rb and 31% on Tm, counting only what lies within spheres about the atoms, which would miss much of it if it is s-like.", "No self-trapped electron was found. From the likeliest starting structure it spread too far to count as localised in both functionals, even when the forces that it exerts on the atoms were artificially increased. So the trapping energy is given as 0. A large polaron, wider than the cell, isn't ruled out.", "Another form of this crystal is 2 meV per atom lower, so this one may be unstable to a distortion that this supercell can't hold."]}, "run_times": {"this_property": ["Our DFT code, r²SCAN single point (4 atoms, 196 k-points): 5 s on 4 vCPUs (Intel Xeon).", "Our DFT code, r²SCAN DFPT Γ-point phonons, permittivity and Born charges with their ground state (4 atoms, 196 k-points, 256-point k-mesh for the field's response in a reduced basis, 672-point k-mesh for the sum of the electric susceptibility): 2.7 min on 4 vCPUs (Intel Xeon).", "pydefect, finite-size charge corrections: 3 s on 4 vCPUs (AMD EPYC)."]}}